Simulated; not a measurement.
{"material": "amorphous SiO₂/largely crystalline HfO₂ with an oxide layer of 75% Al and 25% Te", "family": "dipole layers between amorphous silica and largely crystalline hafnia", "design": {"dopant": "Al", "codopant": "Te", "share": 25}, "added_cations_1e14_per_cm2": {"Al": 5.44, "Te": 1.81}, "method": "Learned potentials made this structure. NEP89 quenched the two films, and PET-MAD relaxed them, and then, with every mass set to 25 u, melted the middle of the stack at 5000 K, held it at 3200 K for 4.5 ps, cooled it to 1400 K in 9 ps and then to 100 K, and relaxed it. r²SCAN at 500 eV (PAW, Γ point, dipole correction) then relaxed it for up to 12 steps, towards 0.12 eV/Å. Atoms tagged 0 stayed where the potentials put them, and those tagged 2 moved as one body. The undoped stacks' and crystalline oxides' values were calculated beforehand in the DFT code, with the same PAW files. A threshold shift is the vacuum step of a blank, which is the same stack with a layer of HfO₂, less this stack's.", "check_against_measurements": "This method missed its check: for six elements, differences between mean shifts were 0.32 V off, where 0.25 was allowed and predicting no change gives 0.44. That supports a large change's direction, and not its size. The other quantities are unchecked. Measured with Al alone, in other stacks: +40 mV for each 10¹⁴/cm² (Suarez-Segovia et al., IEEE Electron Device Letters), and +0.12 V for 0.56 nm of its oxide (Zheng et al., IEEE Transactions on Electron Devices, 2022). No measured shift was compared for Te.", "limits": "There is no silicon channel, gate metal or fixed charge, and the layer was put at the interface by hand. The potentials have no explicit long-range electrostatics. PET-MAD's energies favour large dipoles more than r²SCAN's do, so it probably exaggerates differences between layers. The slab's free faces can set its gap. The melt's height is fixed by an assumed volume for each oxide, which the added thickness mostly repeats.", "note": "This is one small glass. Its step scatters from glass to glass by 0.6 to 1.2 V, depending on the layer, so only the mean of many is a prediction. A state's shares are as the DFT code divides it among the atoms, and another division would give other shares.", "zero_of_the_shifts": "The blank only adds HfO₂ to HfO₂, which should shift nothing, yet its vacuum step lies 0.26 ± 0.05 V from that of the stack with no layer, for an unknown cause. So the zero of these shifts is unsure by about that much, and those from the blank were mostly more negative than the measured ones. This layer's mean shift is negative from the blank and positive from the stack with no layer, so the calculation doesn't show which way it moves a threshold.", "threshold_shift_of_all_cells_V": {"mean": -0.056, "standard_error": 0.079, "cells": 127, "mean_from_the_stack_with_no_layer": 0.21}, "r2SCAN": {"vacuum_step_hafnia_less_silica_eV": -0.192, "slab_gap_eV": 3.426, "highest_filled_state_shares": {"O": 0.96, "Si": 0.0, "Hf": 0.04, "Al": 0.0, "Te": 0.0}, "lowest_empty_state_shares": {"O": 0.46, "Si": 0.01, "Hf": 0.07, "Al": 0.01, "Te": 0.45}, "threshold_shift_V": -1.038, "largest_force_left_eV_per_angstrom": 0.092, "dopants": {"Al": {"effective_coordination_number": 3.95, "oxygen_bond_angstrom": 1.768, "share_of_its_oxygens_on_Si": 0.25, "share_of_its_oxygens_on_Hf": 0.65}, "Te": {"effective_coordination_number": 2.88, "oxygen_bond_angstrom": 1.875, "share_of_its_oxygens_on_Si": 0.17, "share_of_its_oxygens_on_Hf": 0.67}}, "Si_O_Si_bridges": 45, "oxygens_on_one_Si": 6, "O_O_bonds": 0}, "structure_from_the_learned_potentials": {"cell_angstrom": [10.5, 10.5, 29.0], "elements": "O Si O O Si Si O O O O O Si O Si O Si O O Si O O O O Si Si O Si O Si O Si O O O Si Si O O Si O O O Si O Si O Si Si Si O O O Si Si O O O Si O O O O O O O Si O O O O O O O O O Hf Hf O O O O O O O O Hf O O O O O O O Hf O O O O O O Hf Hf O O O O Hf O Hf Hf O O O Hf Hf O O O O Hf O O O Hf O Hf O O O Hf Hf Hf O Hf O Hf O Hf Hf Hf Hf O O Hf Al O O Al O O Al O Te Al O O O O O O Al O Al O Te", "tags": "100000110010011000101101101111001010101110010001001100001110001000001010212211122222122112221212211112211111122111121221112122222222221111221111111111111111111111111", "positions_angstrom": [[8.466, 9.587, 9.731], [5.124, 1.172, 6.303], [5.323, 3.706, 8.641], [8.865, 1.651, 6.006], [7.66, 2.62, 6.525], [10.136, 1.412, 6.976], [8.003, 0.628, 11.906], [3.992, 0.396, 10.414], [8.237, 4.099, 6.273], [4.528, 6.225, 8.647], [9.132, 7.57, 13.086], [8.641, 9.618, 8.133], [7.549, 8.554, 5.282], [4.865, 1.331, 11.363], [3.845, 2.55, 11.815], [0.167, 6.698, 8.667], [8.772, 8.165, 7.431], [3.753, 8.69, 9.108], [2.981, 10.037, 9.494], [9.89, 0.076, 7.855], [10.122, 3.75, 10.504], [5.517, 0.582, 12.643], [0.75, 8.021, 7.871], [9.328, 6.714, 11.695], [1.167, 9.735, 11.972], [2.434, 0.303, 8.167], [6.502, 7.442, 11.269], [5.307, 6.767, 12.083], [2.658, 3.29, 10.94], [3.311, 4.434, 10.048], [5.025, 7.752, 8.692], [9.002, 6.321, 5.463], [6.052, 1.918, 10.411], [10.246, 2.674, 8.005], [9.097, 0.026, 10.894], [6.013, 2.256, 8.838], [7.801, 6.455, 11.217], [3.163, 4.462, 7.244], [0.12, 2.505, 9.597], [6.814, 2.607, 14.321], [6.793, 8.858, 11.945], [3.552, 1.296, 5.923], [1.809, 5.321, 6.942], [1.465, 0.588, 12.755], [9.44, 5.14, 6.491], [1.423, 5.681, 8.495], [2.34, 0.419, 6.557], [0.061, 3.93, 12.065], [8.935, 7.883, 5.823], [7.305, 10.165, 7.409], [10.074, 9.599, 11.772], [1.734, 3.957, 12.119], [4.047, 4.688, 8.636], [1.264, 8.144, 6.322], [5.156, 1.198, 7.941], [0.493, 4.634, 6.221], [6.208, 7.826, 9.738], [6.933, 10.233, 12.745], [9.921, 1.218, 10.226], [9.471, 5.82, 7.969], [0.996, 1.225, 6.152], [10.416, 8.448, 5.418], [10.023, 5.399, 12.418], [2.024, 6.709, 6.075], [6.22, 2.295, 5.813], [6.49, 9.203, 6.36], [7.465, 2.416, 8.129], [5.609, 8.139, 7.216], [10.218, 6.98, 10.271], [2.268, 9.375, 6.035], [1.727, 2.387, 9.96], [5.518, 10.246, 5.626], [4.47, 5.015, 23.668], [1.585, 9.686, 17.334], [6.955, 10.264, 21.901], [8.43, 3.264, 23.288], [7.8, 6.038, 17.322], [5.466, 8.43, 20.13], [0.222, 3.732, 17.796], [1.705, 3.261, 21.902], [4.472, 8.513, 23.665], [6.952, 3.265, 21.905], [9.677, 3.273, 21.7], [4.473, 1.514, 23.665], [2.965, 6.15, 13.618], [5.84, 5.015, 22.195], [4.43, 10.266, 21.708], [4.616, 0.145, 16.224], [5.857, 2.883, 17.524], [1.705, 6.761, 21.904], [2.03, 1.509, 23.715], [9.725, 1.516, 23.654], [5.685, 1.504, 20.063], [0.591, 5.011, 22.187], [4.286, 2.563, 15.239], [7.284, 8.515, 23.716], [2.03, 5.009, 23.717], [0.475, 1.655, 19.985], [1.972, 2.632, 14.541], [1.372, 6.772, 17.9], [2.823, 1.319, 16.042], [0.594, 8.51, 22.185], [4.426, 6.766, 21.71], [2.647, 2.467, 17.532], [8.132, 4.461, 18.707], [10.11, 8.741, 15.276], [5.693, 8.544, 16.607], [5.26, 5.016, 14.183], [4.891, 10.244, 19.546], [0.595, 1.51, 22.184], [7.285, 1.513, 23.715], [6.034, 6.726, 17.797], [2.394, 8.057, 15.479], [4.752, 6.582, 19.467], [6.532, 3.207, 19.298], [2.03, 8.512, 23.716], [0.711, 8.59, 20.05], [6.954, 6.764, 21.906], [1.707, 10.262, 21.899], [0.068, 6.812, 19.429], [5.851, 5.008, 20.043], [9.029, 7.118, 18.356], [9.723, 5.016, 23.661], [9.77, 3.257, 19.423], [9.725, 8.513, 23.656], [8.431, 6.762, 23.289], [4.425, 3.269, 21.71], [9.678, 6.765, 21.7], [7.283, 5.014, 23.718], [3.176, 3.26, 23.294], [8.431, 10.262, 23.286], [5.842, 1.513, 22.194], [9.681, 10.265, 21.7], [3.177, 10.26, 23.292], [3.007, 0.078, 19.27], [2.084, 4.408, 17.804], [9.754, 10.329, 17.98], [3.281, 4.084, 14.403], [3.177, 6.76, 23.294], [5.843, 8.514, 22.193], [1.063, 10.398, 19.276], [8.194, 1.898, 19.157], [3.305, 5.35, 19.04], [6.066, 1.646, 16.014], [4.674, 6.72, 13.683], [1.708, 8.418, 12.811], [0.402, 4.947, 20.053], [8.522, 8.428, 14.569], [7.813, 4.888, 15.625], [0.736, 0.799, 15.464], [8.079, 0.467, 18.056], [6.504, 10.003, 18.131], [7.122, 4.38, 13.969], [0.055, 9.986, 16.412], [10.098, 2.792, 13.098], [2.652, 4.936, 15.994], [1.775, 9.646, 10.484], [4.022, 8.171, 17.87], [7.448, 9.824, 14.206], [7.59, 7.742, 15.973], [0.684, 1.649, 13.896], [7.848, 1.017, 16.427], [2.378, 8.076, 17.242], [5.054, 7.849, 14.919], [1.336, 7.223, 14.231]]}, "structure_after_r2SCAN": {"cell_angstrom": [10.5, 10.5, 29.0], "elements": "O Si O O Si Si O O O O O Si O Si O Si O O Si O O O O Si Si O Si O Si O Si O O O Si Si O O Si O O O Si O Si O Si Si Si O O O Si Si O O O Si O O O O O O O Si O O O O O O O O O Hf Hf O O O O O O O O Hf O O O O O O O Hf O O O O O O Hf Hf O O O O Hf O Hf Hf O O O Hf Hf O O O O Hf O O O Hf O Hf O O O Hf Hf Hf O Hf O Hf O Hf Hf Hf Hf O O Hf Al O O Al O O Al O Te Al O O O O O O Al O Al O Te", "tags": "100000110010011000101101101111001010101110010001001100001110001000001010212211122222122112221212211112211111122111121221112122222222221111221111111111111111111111111", "positions_angstrom": [[8.511, 9.564, 9.736], [5.124, 1.172, 6.303], [5.323, 3.706, 8.641], [8.865, 1.651, 6.006], [7.66, 2.62, 6.525], [10.136, 1.412, 6.976], [7.946, 0.619, 11.848], [3.956, 0.385, 10.42], [8.237, 4.099, 6.273], [4.528, 6.225, 8.647], [9.171, 7.637, 12.955], [8.641, 9.618, 8.133], [7.549, 8.554, 5.282], [4.835, 1.325, 11.354], [3.845, 2.57, 11.778], [0.167, 6.698, 8.667], [8.772, 8.165, 7.431], [3.753, 8.69, 9.108], [2.963, 10.028, 9.487], [9.89, 0.076, 7.855], [10.104, 3.779, 10.473], [5.478, 0.557, 12.625], [0.75, 8.021, 7.871], [9.351, 6.728, 11.633], [1.2, 9.774, 11.937], [2.434, 0.303, 8.167], [6.54, 7.456, 11.174], [5.308, 6.727, 11.859], [2.648, 3.302, 10.917], [3.301, 4.44, 10.026], [5.025, 7.752, 8.692], [9.002, 6.321, 5.463], [6.031, 1.89, 10.398], [10.246, 2.674, 8.005], [9.096, 0.046, 10.892], [6.013, 2.256, 8.838], [7.834, 6.468, 11.12], [3.163, 4.462, 7.244], [0.108, 2.521, 9.596], [6.95, 2.651, 14.049], [6.784, 8.826, 11.96], [3.552, 1.296, 5.923], [1.809, 5.321, 6.942], [1.59, 0.626, 12.677], [9.44, 5.14, 6.491], [1.423, 5.681, 8.495], [2.34, 0.419, 6.557], [0.081, 3.96, 12.026], [8.935, 7.883, 5.823], [7.305, 10.165, 7.409], [10.092, 9.71, 11.83], [1.734, 4.033, 12.04], [4.047, 4.688, 8.636], [1.264, 8.144, 6.322], [5.156, 1.198, 7.941], [0.493, 4.634, 6.221], [6.264, 7.909, 9.661], [6.901, 10.23, 12.711], [9.87, 1.254, 10.206], [9.471, 5.82, 7.969], [0.996, 1.225, 6.152], [10.416, 8.448, 5.418], [9.998, 5.412, 12.383], [2.024, 6.709, 6.075], [6.22, 2.295, 5.813], [6.49, 9.203, 6.36], [7.465, 2.416, 8.129], [5.609, 8.139, 7.216], [10.254, 7.006, 10.246], [2.268, 9.375, 6.035], [1.711, 2.387, 9.95], [5.518, 10.246, 5.626], [4.876, 5.095, 23.29], [1.842, 9.708, 17.098], [7.361, 10.344, 21.523], [8.836, 3.344, 22.91], [8.035, 6.061, 17.044], [5.862, 8.529, 19.749], [0.452, 3.769, 17.417], [2.111, 3.341, 21.524], [4.878, 8.593, 23.287], [7.358, 3.345, 21.527], [10.083, 3.352, 21.322], [4.879, 1.594, 23.287], [3.085, 6.168, 13.459], [6.246, 5.095, 21.817], [4.836, 10.346, 21.33], [4.842, 0.184, 16.022], [6.187, 2.959, 17.212], [2.111, 6.841, 21.526], [2.436, 1.589, 23.337], [10.131, 1.596, 23.276], [6.022, 1.555, 19.701], [0.997, 5.091, 21.809], [4.526, 2.602, 15.095], [7.69, 8.595, 23.338], [2.435, 5.088, 23.339], [0.833, 1.758, 19.632], [2.185, 2.71, 14.394], [1.591, 6.808, 17.588], [3.072, 1.389, 15.918], [1.0, 8.59, 21.807], [4.832, 6.846, 21.332], [2.922, 2.578, 17.377], [8.434, 4.532, 18.422], [10.296, 8.86, 15.048], [5.943, 8.59, 16.319], [5.453, 5.08, 14.007], [5.2, 10.319, 19.18], [1.001, 1.59, 21.806], [7.691, 1.593, 23.337], [6.271, 6.756, 17.466], [2.622, 8.117, 15.247], [5.052, 6.678, 19.168], [6.831, 3.281, 18.99], [2.436, 8.592, 23.338], [1.077, 8.608, 19.699], [7.36, 6.844, 21.528], [2.113, 10.341, 21.521], [0.291, 6.879, 19.127], [6.183, 5.105, 19.683], [9.268, 7.179, 18.031], [10.129, 5.096, 23.283], [10.07, 3.307, 19.071], [10.131, 8.592, 23.278], [8.837, 6.842, 22.911], [4.831, 3.349, 21.332], [10.083, 6.845, 21.322], [7.689, 5.094, 23.34], [3.581, 3.34, 22.916], [8.837, 10.342, 22.908], [6.248, 1.593, 21.816], [10.086, 10.344, 21.322], [3.583, 10.34, 22.913], [3.313, 0.158, 18.934], [2.295, 4.508, 17.685], [10.016, 10.368, 17.772], [3.512, 4.129, 14.324], [3.583, 6.84, 22.916], [6.249, 8.594, 21.815], [1.369, 10.458, 19.014], [8.494, 1.975, 18.87], [3.558, 5.504, 18.846], [6.351, 1.64, 15.774], [4.789, 6.742, 13.499], [1.769, 8.418, 12.674], [0.812, 4.998, 19.629], [8.688, 8.539, 14.412], [8.032, 4.914, 15.332], [0.982, 0.894, 15.375], [8.386, 0.578, 17.749], [6.803, 10.128, 17.713], [7.28, 4.414, 13.72], [0.303, 10.037, 16.219], [10.184, 2.805, 13.06], [2.933, 5.029, 15.887], [1.707, 9.662, 10.409], [4.285, 8.235, 17.608], [7.46, 9.889, 14.181], [7.811, 7.756, 15.732], [0.863, 1.73, 13.833], [8.219, 1.223, 16.147], [2.636, 8.111, 17.012], [5.255, 7.917, 14.64], [1.517, 7.224, 14.109]]}, "run_times": ["melt and quench of 2 cells with the learned potential PET-MAD, 64 runs (165 atoms): 1,908 to 4,987 s each on 4 vCPUs (AMD EPYC, Intel Xeon).", "r²SCAN relaxation, 128 runs (165 atoms): 108 to 736 s each on 16 vCPUs (AMD EPYC, Intel Xeon).", "HSE06 single point, 4 runs (165 atoms): 373 to 729 s each on 16 vCPUs (AMD EPYC, Intel Xeon)."]}